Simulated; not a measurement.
{"formula": "AlNbO4", "space_group": "C2/m", "property": "core-level binding energy in X-ray photoemission", "of": {"line": "O 1s"}, "method": {"name": "HSE06 without the valence electrons' spin–orbit coupling, with a core electron taken out of one atom in a supercell of 72 atoms, and the valence electrons relaxed (ΔSCF)", "program": "dft", "known_error": "In our tests without moments, this calculation in HSE06 missed 25 measured lines of B to Ti by 0.45 eV on average, mostly on the low side."}, "notes": ["The hole leaves the supercell charged. The DFT code adds 0.55 eV for its periodic images, with the electrons' permittivity of 3.6 to 4.1 that it gives in r²SCAN.", "Counted from the valence band's top, an energy tells as much of that top as of the atom's charge, and a spectrum that is counted from the Fermi level would lie higher.", "The sites of O are numbered as the structure lists them, and a value without a site is the mean over its atoms.", "The energies are the calculation's own, with no measured line to set their scale. In the supercell, the DFT code's search for a lower state of the electrons was off. Satellites, vibrations and surfaces are left out.", "The remaining notes are on the crystal's structure and ground state.", "In a wide-gap oxide of Ti, V, Nb, Ta, Mo or W, the gap in r²SCAN is typically 0 to 15% below the measured edge of absorption, by our tests."], "structure": {"cell": {"a": 12.135, "b": 3.766, "c": 6.482, "beta": 107.77}, "sites": [["Al", "4i", 0.2021, 0, 0.3235], ["Nb", "4i", 0.1047, 0, 0.7369], ["O", "4i", 0.0572, 0, 0.3624], ["O", "4i", 0.1409, 0, 0.0265], ["O", "4i", 0.2631, 0, 0.6418], ["O", "4i", 0.3575, 0, 0.2964]], "relaxed_in": "r²SCAN", "starting_structure": "a calculated one from the Materials Project"}, "values": {"binding_energy_from_the_valence_band_top_eV": 526.62, "binding_energy_from_the_valence_band_top_by_site_eV": {"O1": 526.66, "O2": 526.45, "O3": 526.54, "O4": 526.83}, "counted_from": "the valence band's top"}, "ground_state": {"method": "r²SCAN", "program": "dft", "energy_above_hull_meV_per_atom": 0, "magnetic_order": "none"}, "notes_on_the_results": {"notes": ["The same calculation in plain r²SCAN gives a mean of 528.03 eV. Part of that difference is the core's own, and alike in all of the element's crystals."]}, "run_times": {"this_property": ["HSE06 single point (12 atoms, 60 k-points): 11 s on 16 vCPUs (AMD EPYC).", "r²SCAN DFPT permittivity and Born charges with their ground state (12 atoms, 72 k-points, further k-points of its own for the field's response): 8 s on 16 vCPUs (AMD EPYC).", "pydefect, image-charge correction: 2 s on 4 vCPUs (Intel Xeon).", "HSE06 ΔSCF core-level binding energy from a ground state and a spin-polarised core-hole run, 4 runs (72 atoms, 9 k-points): 21 to 26 min each on 16 vCPUs (AMD EPYC), summing to 94 min.", "r²SCAN single point (12 atoms, 54 k-points): 7 s on 4 vCPUs (AMD EPYC).", "r²SCAN ΔSCF core-level binding energy from a ground state and a spin-polarised core-hole run, 4 runs (72 atoms, 9 k-points): 48 to 68 s each on 16 vCPUs (AMD EPYC), summing to 3.9 min.", "Together these used 26 vCPU-hours."]}}